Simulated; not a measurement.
{"film": "amorphous In–Ga–Zn oxide (In:Ga:Zn = 5:1:3)", "defect": "one H in an oxygen vacancy", "method": "Plane-wave PAW DFT in VASP 6.6.1, with the potentials In_d, Ga_d_GW, Zn, O and H, at 450 eV, in a periodic amorphous cell of about 72 metal atoms, made self-consistent at the one k-point (¼, ¼, ¼). Each run begins with a rough one in PBEsol, which in a charged cell gives a BRMIX warning, as it starts from neutral atoms. Every run is a single point at a structure that r²SCAN relaxed in our DFT code, in a cell that a learned potential had quenched. A defect's structure is a minimum from a search about one site. It needn't be the lowest there, nor its charge the stable one. The cell has one defect for about 100 O, and a uniform background cancels any charge. Its O are matched to the perfect film's by the least movement, which also names any vacant site, and a distance from the defect is from the nearest of that site and its H. r²SCAN and LAK are meta-GGAs, and HSE06 is a screened hybrid. A hyperfine coupling, as ESR or ENDOR sees it, is between the cell's one unpaired electron and a nucleus, with the atoms at rest, scalar relativity and no spin–orbit coupling. It has an isotropic (Fermi contact) part and a dipolar one, and its principal values include both. The core's polarisation is included for O, and left out for the metals. The nuclear g-factors are 5.586 for ¹H, −0.758 for ¹⁷O, 1.231 for ¹¹⁵In, 1.344 for ⁶⁹Ga and 0.350 for ⁶⁷Zn, from PySCF's table. An atom's spin is that within its own sphere, so the atoms' spins add up to less than one, and H's small sphere holds only about 37% of a neutral H atom's. The spread is the share of the atoms over which the spin lies, by the participation ratio of their spins' sizes. The pattern's standard deviation is that in field of all the ESR lines together, resolved splittings included, from the couplings of all the cell's In, Ga and H, taken as those isotopes, over all directions, at a g of 2 and in a much greater field. It isn't one line's width, and where one nucleus gives most of it, ESR may see separate lines. In, Ga and Zn count as bonded to O within 2.65, 2.35 and 2.5 Å, and to H within 2.45, 2.2 and 2.25, and H to O within 1.3.", "film's_making": "The film is modelled by 6 cubic, periodic and stoichiometric cells of 168 atoms, with no surface and no hydrogen of their own. A learned potential cooled each from a melt, at 10 K/ps from 1,900 to 700 K, at no pressure. 2 more of this film's cells were dropped for beginning to crystallise. r²SCAN relaxed the cells to zero pressure, though a cube keeps a shear stress of about 1 GPa, and aged them: it put a vacancy (neutral, and +2) or a proton at each O, or a hydride beside each metal atom, relaxed, undid that and relaxed again, and kept any form that was over 0.04 eV lower with no O–O or metal–metal bond. A wider search can still find lower ones. A sputtered or ALD film isn't made so, and its structure may differ.", "known_errors": "Such a form is almost never the stable one, and many sites have none. Of about 2,100, 99% lay over the mean of the two neighbouring charges in HSE06, and a neutral H atom by 1.7 to 3.2 eV. In eight small radicals in r²SCAN, each element's largest principal values were on average within 3% of those of PySCF with all electrons. In another, whose spin lies in a p orbital of O, r²SCAN's isotropic part there was 50% too large, and HSE06's 4%. At a Zn with spin in its d shell, the core's term that is left out can exceed the isotropic coupling. In six defects' cells in r²SCAN, four k-points moved the largest isotropic coupling by at most 3%, though in three the gap closed, so a larger cell, which wasn't tried, might not hold the electron so. LAK's and HSE06's values are at r²SCAN's structure, and would differ at their own. No second code has repeated a film.", "lab_check": "Against the largest principal values at ten nuclei, of interstitial Zn in ZnSe, H in CaF₂, muonium in MgO and the radicals ZnH, GaO and InO, HSE06's median miss was 5%, with eight within 30%, which passes our bars of 15% and three quarters. r²SCAN's was 5%, and LAK's 6%. But the only Ga and In among them, in GaO and InO, were 46 and 68% too small in HSE06, 30 and 44% in r²SCAN, and 10 and 12% in LAK. We found no measured coupling of a vacancy, or in a film.", "series": "Hyperfine couplings: single H atoms in oxygen vacancies in amorphous In–Ga–Zn oxide (In:Ga:Zn = 5:1:3)", "cell": {"name": "cell 2, site 151", "atoms_with_no_defect": "In40 Ga8 Zn24 O96", "side_Å": 12.97, "film's_density_g/cm³": 6.31}, "charge": "0", "hydrogen_is": "H on metal", "metals_about_the_vacant_site_in_the_perfect_film": "GaZn2", "atoms_within_4_Å_of_the_defect_or_described_below,_by_their_numbers_in_this_cell,_xyz_in_Å": "the vacant site: -0.35 -0.60 -0.59; H 167: 0.00 0.00 0.00; Zn 64: 0.66 1.14 -0.94; Zn 67: -1.46 -0.57 0.61; O 83: -1.33 -1.86 -1.04; Ga 43: 0.21 -2.74 -1.27; O 122: 1.53 1.95 0.58; Zn 51: 0.45 1.56 2.09; O 157: 1.53 -0.61 2.43; O 162: 1.18 -2.95 0.34; O 101: -1.21 -1.99 1.95; O 81: -2.43 0.80 -2.32; In 8: -2.77 -1.22 -2.34; Ga 42: 2.34 -1.69 1.17; O 109: -2.99 0.61 0.85; O 104: 2.11 0.63 -2.30; O 93: 1.48 -2.37 -2.52; O 145: -1.06 0.78 2.97; O 136: 0.06 2.40 -2.30; Ga 44: 1.64 -0.80 -3.43; O 153: 0.06 -0.25 -4.14; O 73: 3.51 -0.90 -0.04; O 85: -1.83 3.19 0.28; In 17: -0.29 -1.08 3.64; In 36: -3.32 1.97 -0.79; O 133: -3.93 -2.08 0.09; Zn 49: -0.06 -3.68 1.86; In 29: -1.15 1.48 -3.87; In 15: -0.35 -5.87 -2.42; In 34: -1.08 -3.61 -4.39; In 27: 2.37 5.32 -2.52", "about_this_form": ["In r²SCAN this form's highest filled level lies over the conduction edge or within 0.3 eV of it, so in a larger cell the band may take its electrons."], "electrons": "one more than O²⁻, OH⁻, H⁻ and H₂ need", "spin's_spread": {"r²SCAN": 0.064, "LAK": 0.059, "HSE06": 0.053}, "atom_with_the_most_spin_in_its_sphere": {"r²SCAN": "Ga 43", "LAK": "Ga 43", "HSE06": "Ga 43"}, "nuclei,_which_are_any_H_and_the_atoms_with_the_most_spin_or_contact_density": [{"nucleus": "¹H of atom 167", "neighbours_(and_how_many_O_each_metal_has)": "Zn at 1.62 Å (3 O), Zn at 1.68 Å (3 O); nearest O at 2.51 and 2.55 Å", "spin_in_s,_p_and_d": {"r²SCAN": "0.003 0.000 0.000", "LAK": "0.003 0.000 0.000", "HSE06": "0.003 0.000 0.000"}, "isotropic_coupling_MHz": {"r²SCAN": 13.4, "LAK": 11.5, "HSE06": 9.9}, "principal_values_MHz": {"r²SCAN": [12.6, 12.7, 15.0], "LAK": [10.6, 10.7, 13.2], "HSE06": [9.0, 9.1, 11.5]}}, {"nucleus": "⁶⁹Ga of atom 43", "neighbours": "O at 1.79, 1.82 and 1.89 Å; nearest metal Zn at 3.14 Å", "from_the_defect_Å": 2.32, "in_the_perfect_film": "O at 1.83, 1.85, 1.86 and 1.90 Å; nearest metal Ga at 3.08 Å", "moved_from_there_Å": 0.52, "spin_in_s,_p_and_d": {"r²SCAN": "0.065 0.074 0.012", "LAK": "0.067 0.076 0.012", "HSE06": "0.067 0.077 0.014"}, "isotropic_coupling_MHz": {"r²SCAN": 1261, "LAK": 1314, "HSE06": 1276}, "principal_values_MHz": {"r²SCAN": [1208, 1212, 1363], "LAK": [1255, 1259, 1428], "HSE06": [1221, 1225, 1382]}}, {"nucleus": "¹⁷O of atom 83", "neighbours_(and_how_many_O_each_metal_has)": "Ga at 1.79 Å (3 O), In at 2.04 Å (4 O), Zn at 2.09 Å (3 O)", "from_the_defect_Å": 1.66, "in_the_perfect_film": "Ga at 1.86 Å (4 O), In at 2.14 Å (5 O), In at 2.24 Å (5 O)", "moved_from_there_Å": 1.44, "spin_in_s,_p_and_d": {"r²SCAN": "0.007 0.064 0.000", "LAK": "0.007 0.072 0.000", "HSE06": "0.008 0.060 0.000"}, "isotropic_coupling_MHz": {"r²SCAN": -63.0, "LAK": -66.8, "HSE06": -64.2}, "principal_values_MHz": {"r²SCAN": [-49.4, -50.6, -89.1], "LAK": [-52.9, -53.8, -93.7], "HSE06": [-50.8, -52.2, -89.7]}}, {"nucleus": "¹⁷O of atom 93", "neighbours_(and_how_many_O_each_metal_has)": "Ga at 1.82 Å (3 O), Ga at 1.83 Å (4 O), Zn at 2.08 Å (5 O)", "from_the_defect_Å": 3.19, "in_the_perfect_film": "Ga at 1.82 Å (4 O), Ga at 1.83 Å (4 O), Zn at 2.05 Å (5 O)", "moved_from_there_Å": 0.15, "spin_in_s,_p_and_d": {"r²SCAN": "0.006 0.041 0.000", "LAK": "0.006 0.043 0.000", "HSE06": "0.007 0.040 0.000"}, "isotropic_coupling_MHz": {"r²SCAN": -54.9, "LAK": -57.1, "HSE06": -57.3}, "principal_values_MHz": {"r²SCAN": [-46.4, -46.6, -71.7], "LAK": [-48.6, -48.9, -74.0], "HSE06": [-48.4, -49.0, -74.4]}}, {"nucleus": "¹¹⁵In of atom 15", "neighbours": "O at 2.11, 2.12, 2.13, 2.14 and 2.21 Å; nearest metal In at 3.09 Å", "from_the_defect_Å": 5.58, "in_the_perfect_film": "O at 2.10, 2.11, 2.12, 2.12 and 2.17 Å; nearest metal In at 3.03 Å", "moved_from_there_Å": 0.1, "spin_in_s,_p_and_d": {"r²SCAN": "0.011 0.014 0.010", "LAK": "0.009 0.013 0.011", "HSE06": "0.014 0.015 0.010"}, "isotropic_coupling_MHz": {"r²SCAN": 327, "LAK": 263, "HSE06": 387}, "principal_values_MHz": {"r²SCAN": [303, 305, 371], "LAK": [237, 240, 313], "HSE06": [360, 362, 438]}}, {"nucleus": "¹¹⁵In of atom 34", "neighbours": "O at 2.10, 2.10, 2.11, 2.16 and 2.45 Å; nearest metal In at 3.09 Å", "from_the_defect_Å": 4.9, "in_the_perfect_film": "O at 2.08, 2.13, 2.16, 2.16 and 2.24 Å; nearest metal In at 3.03 Å", "moved_from_there_Å": 0.44, "spin_in_s,_p_and_d": {"r²SCAN": "0.006 0.004 0.003", "LAK": "0.005 0.003 0.004", "HSE06": "0.007 0.004 0.004"}, "isotropic_coupling_MHz": {"r²SCAN": 199, "LAK": 134, "HSE06": 208}, "principal_values_MHz": {"r²SCAN": [191, 193, 214], "LAK": [125, 127, 149], "HSE06": [198, 200, 225]}}, {"nucleus": "¹¹⁵In of atom 27", "neighbours": "O at 2.12, 2.18, 2.19, 2.22, 2.29 and 2.54 Å; nearest metal Zn at 3.01 Å", "from_the_defect_Å": 6.35, "in_the_perfect_film": "O at 2.12, 2.17, 2.20, 2.20, 2.27 and 2.48 Å; nearest metal Zn at 2.99 Å", "moved_from_there_Å": 0.04, "spin_in_s,_p_and_d": {"r²SCAN": "0.003 0.001 0.001", "LAK": "0.003 0.002 0.000", "HSE06": "0.003 0.001 0.000"}, "isotropic_coupling_MHz": {"r²SCAN": 102, "LAK": 84, "HSE06": 92}, "principal_values_MHz": {"r²SCAN": [100, 100, 106], "LAK": [81, 82, 88], "HSE06": [89, 90, 96]}}], "ESR_pattern's_standard_deviation_mT": {"whole": {"r²SCAN": 66.9, "LAK": 62.5, "HSE06": 70.2}, "without_the_nucleus_that_adds_most": {"r²SCAN": 43.9, "LAK": 33.7, "HSE06": 48.1}}, "run_times": ["r²SCAN single point with spin, and hyperfine couplings, in VASP (168 atoms): 1,491 s on 16 vCPUs (AMD EPYC).", "LAK single point with spin, and hyperfine couplings, in VASP (168 atoms): 2,675 s on 16 vCPUs (AMD EPYC).", "HSE06 single point with spin, and hyperfine couplings, in VASP (168 atoms): 4,904 s on 32 vCPUs (AMD EPYC)."]}